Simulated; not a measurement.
{"property": "XPS core-level shifts at a defect", "host": "4H-SiC", "formula": "SiC", "space_group": "P6_3mc", "defect": "an interstitial N next to an interstitial O", "symbol": "N_i–O_i(+1)", "charge": 1, "series": ["Core-level shifts of N in 4H-SiC", "Core-level shifts of O in 4H-SiC", "Core-level shifts of the host's atoms around an interstitial guest next to an interstitial O in 4H-SiC"], "method": "Every value is calculated by DFT, and not measured, in the plane-wave PAW program VASP 6.6.1. The cell has 160 sites, on a lattice from r²SCAN in our DFT code, with one mean-value k-point, a cutoff of 410 eV and the PAW files C, N, O and Si_GW. The start is the lowest state of this charge in an earlier search of many sites, shapes and spins, in r²SCAN and HSE06. Its relaxation is in the meta-GGA r²SCAN, as a closed shell. That state's bonds, charges and core levels are used to choose at most three atoms, within 5.5 Å of the defect. On that structure, r²SCAN, the screened hybrid HSE06 and the GGA PBEsol give each one's binding energy as the difference of two total energies (ΔSCF), without and with a whole core hole. Its electron leaves the cell, the valence electrons relax, and the atoms and the other core electrons are held. The hole has no spin, and there is no spin–orbit coupling. Such an energy holds a constant of the PAW file, so only its shift is given, from a reference in the same supercell. Our own code aligns each cell with the perfect one by its far atoms' core levels, and takes out the potential of a charged defect's images, as Kumagai and Oba's point charges (Phys. Rev. B 89, 195205) in the crystal's calculated static permittivity. Bader charges are from critic2, with the smooth valence density summed in the whole density's basins, so they can differ from all-electron ones. The warm-ups start from neutral atoms' density, which in a charged cell draws a harmless warning from VASP's mixer (BRMIX).", "definitions": "A positive shift is to a higher binding energy. It's that between two peaks of one sample, with one Fermi level, in the limit of few defects. A defect that moves the Fermi level also moves all the peaks together, which isn't counted. A charged defect's own potential is counted, with no screening by free carriers or by a nearby defect of the other sign. The initial-state part is from the Kohn–Sham core level in the ground state, and the screening part is the rest, which is negative where the electrons screen the hole better than at the reference. The final state is the one that an SCF with a closed shell reached, and there are no satellites, widths or intensities. Few atoms lie beside a dilute defect, so a shift doesn't show that its peak could be seen. A small v is a vacancy.", "lab_check": "This method missed its lab check, whose mark was a mean miss of 25%. On 36 shifts of a host's atom with one or two known bonds changed, r²SCAN's mean miss was 0.63 eV, or 56% of the measured shifts' mean size (59% in HSE06 and 52% in PBEsol). Of the 34 that were measured at 0.3 eV or more, it gave 33 the right sign and 1 almost no shift, but it gave the smaller shift of Si–H in silicon the wrong sign. All are lines of O, C, Si, Ge or As, so no metal's line was checked, and none was measured at a lone defect in a bulk crystal. They are of the same bond at a surface, at an interface or in a film, where its strain, screening and charge differ. Our shift was too large in 13 of the 14 where our defect was charged (mostly O–H), and too small in 15 of the 22 where it was neutral. On 6 shifts between two forms of a guest, mostly in heavily doped or implanted samples, r²SCAN's mean miss was 2.55 eV (89%), with every sign right. Most of that miss is from two shifts in SiO₂ between forms of opposite charge, which it made about 2.5 times too large.", "known_error": "In our tests in r²SCAN, a cell about twice as large moved 35 shifts at 16 charged defects by a mean 0.02 eV (1.5% of their mean size) and at most 0.08, and 12 shifts at 6 neutral ones by a mean 0.04 eV (6%) and at most 0.15, at a deep defect in silicon. A cutoff of 600 eV with harder PAW files for the light elements moved 20 shifts by a mean 0.01 eV (0.7%). Like atoms' core levels in the perfect cells differ by up to 0.04 eV, and mostly by under 0.01, so a shift of under 0.1 eV means little. Searching 61 defects again, with three times the random moves, found a lower state at 7 of their 183 stable charges (4%).", "notes": ["In our tests on a few gas molecules, the frozen core of this PAW file for Si made Si 2p shifts about 10% larger than all-electron ΔSCF's in PySCF with bonds to F or Cl, and about 20% with bonds to O."], "lines": [{"line": "N 1s", "atom": "N1", "which": "the defect's own N", "neighbours_in_r²SCAN": "2 C at 1.44 to 1.49 Å and 1 Si at 1.63 Å", "Bader_charge_in_r²SCAN_e": -1.58, "against": "the line of N_C(+1) in the same crystal", "shift_eV": {"r²SCAN": -0.83, "HSE06": -0.86, "PBEsol": -0.67}, "agreement_between_methods": "The three methods agree on the sign. They span 0.19 eV, or 24% of their mean size.", "parts_in_r²SCAN_eV": {"initial_state": -1.23, "screening": 0.4}, "alignment_and_images_included_in_r²SCAN_eV": 0.08, "reference_sites_in_r²SCAN": [{"neighbours": "4 Si at 1.91 to 1.92 Å", "Bader_charge_e": -2.29}]}, {"line": "O 1s", "atom": "O2", "which": "the defect's own O", "neighbours_in_r²SCAN": "1 C at 1.46 Å and 2 Si at 1.68 to 1.73 Å", "Bader_charge_in_r²SCAN_e": -1.49, "against": "the line of O_C(+2) in the same crystal", "shift_eV": {"r²SCAN": -0.42, "HSE06": -0.39, "PBEsol": -0.28}, "agreement_between_methods": "The three methods agree on the sign. They span 0.14 eV, or 39% of their mean size.", "parts_in_r²SCAN_eV": {"initial_state": -1.37, "screening": 0.95}, "alignment_and_images_included_in_r²SCAN_eV": -0.25, "reference_sites_in_r²SCAN": [{"neighbours": "4 Si at 2.00 to 2.02 Å", "Bader_charge_e": -1.66}]}, {"line": "Si 2p", "atom": "Si5", "which": "the Si whose bonds the defect changes most, or one of several such, which is on or near a site of its own, 1.6 Å from the nearest part of the defect", "neighbours_in_r²SCAN": "1 N at 1.63 Å, 1 O at 1.73 Å and 2 C at 1.78 Å", "Bader_charge_in_r²SCAN_e": 2.92, "against": "the line of Si on the same kind of site in the perfect crystal", "shift_eV": {"r²SCAN": 0.93, "HSE06": 0.94, "PBEsol": 0.86}, "shift_from_the_mean_line_of_all_its_sites_eV": {"r²SCAN": 0.95, "HSE06": 0.95, "PBEsol": 0.88}, "agreement_between_methods": "The three methods agree on the sign. They span 0.08 eV, or 9% of their mean size.", "parts_in_r²SCAN_eV": {"initial_state": 0.66, "screening": 0.27}, "alignment_and_images_included_in_r²SCAN_eV": 0.42, "reference_sites_in_r²SCAN": [{"share": 0.5, "neighbours": "4 C at 1.88 to 1.89 Å", "Bader_charge_e": 2.74, "shift_from_the_mean_eV": -0.02}, {"is_this_atom's": true, "share": 0.5, "neighbours": "4 C at 1.89 to 1.90 Å", "Bader_charge_e": 2.73, "shift_from_the_mean_eV": 0.02}]}], "structure_in_r²SCAN": {"shape": "One N lies between the sites, with 2 C at 1.44 to 1.49 Å and 1 Si at 1.63 Å. One O lies 0.86 Å from a 4-fold site of C, with 1 C at 1.46 Å and 2 Si at 1.68 to 1.73 Å. Those two atoms are 2.13 Å apart. Of the host's other atoms, these have drawn apart: Si–C from 1.90 to 2.71 Å and Si–C from 1.89 to 2.90 Å. The site of C that holds C and O is of kind 2 of 2, which has 4 Si at 1.89 Å in the perfect crystal.", "largest_force_eV_per_Å": 0.02, "triplet_above_the_closed_shell_at_this_structure_and_k_point_eV": 2.37, "nearest_and_most_shifted_atoms": {"columns": "atom, x, y and z (Å from the defect's middle), Bader charge (e), and initial-state shift (eV; C 1s, N 1s, O 1s and Si 2p) from its own site in the perfect crystal, or for one of the defect's own atoms from its reference", "rows": ["N1 -0.010 -0.283 1.028 -1.58 -1.23", "O2 0.010 0.283 -1.027 -1.49 -1.37", "C3 0.008 -0.753 2.392 -1.55 +1.25", "C4 0.015 0.990 0.247 -0.52 +3.09", "Si5 0.006 -1.275 -0.271 +2.92 +0.66", "Si6 0.014 0.760 -2.641 +2.85 +1.02", "Si7 0.010 0.987 2.982 +2.77 +0.23", "C8 -1.576 -0.092 -3.013 -2.75 +0.30", "C9 1.602 -0.096 -3.012 -2.74 +0.31", "Si10 -1.615 1.842 0.413 +2.74 +0.10", "Si11 1.643 1.845 0.414 +2.74 +0.11", "Si12 -1.541 -1.780 2.822 +2.71 +0.24", "C13 -1.614 -1.969 -0.521 -2.78 +0.31", "C14 1.633 -1.957 -0.517 -2.77 +0.34", "Si15 1.559 -1.774 2.822 +2.71 +0.23", "C16 -1.557 1.807 2.280 -2.73 +0.19", "C17 0.015 2.587 -2.887 -2.73 +0.68", "C18 -3.011 0.836 -0.371 -2.71 +0.63", "C19 3.037 0.844 -0.366 -2.71 +0.62", "Si20 -3.035 -0.948 0.245 +2.72 +0.50"]}, "references": {"N_C(+1)": "One N lies on a 4-fold site of C, with 4 Si at 1.91 to 1.92 Å. The site of C that holds N is of kind 1 of 2, which has 4 Si at 1.88 to 1.90 Å in the perfect crystal.", "O_C(+2)": "One O lies on a 4-fold site of C, with 4 Si at 2.00 to 2.02 Å. The site of C that holds O is of kind 1 of 2, which has 4 Si at 1.88 to 1.90 Å in the perfect crystal."}, "primitive_cell_Å": ["3.0779 0.0000 0.0000", "-1.5390 2.6655 0.0000", "0.0000 0.0000 10.0772"], "supercell_matrix": [[0, 4, 0], [2, -1, -1], [-5, -2, 0]], "nearest_image_Å": 12.3}, "run_times": ["r²SCAN relaxation in VASP, with core levels and a triplet's single point, 3 runs (160 to 162 atoms): 338 to 726 s each on 16 vCPUs (AMD EPYC, Intel Xeon).", "r²SCAN relaxation of the perfect cell in VASP, with core levels and Bader charges (160 atoms): 369 s on 16 vCPUs (AMD EPYC).", "r²SCAN single point in VASP, and its Bader charges in critic2, 4 runs (160 to 162 atoms): 228 to 310 s each on 16 vCPUs (AMD EPYC).", "r²SCAN single points without a core hole and with each, in VASP, from a semilocal warm-up, 5 runs (160 to 162 atoms): 234 to 752 s each on 16 vCPUs (AMD EPYC, Intel Xeon).", "HSE06 single point without a core hole, in VASP, from a semilocal warm-up, 4 runs (160 to 162 atoms): 651 to 729 s each on 16 vCPUs (AMD EPYC).", "HSE06 single point with a core hole, in VASP, from a semilocal warm-up, 9 runs (160 to 162 atoms): 344 to 757 s each on 16 vCPUs (AMD EPYC, Intel Xeon).", "PBEsol single points without a core hole and with each, in VASP, from a semilocal warm-up, 5 runs (160 to 162 atoms): 113 to 265 s each on 16 vCPUs (AMD EPYC).", "PBEsol single point without a core hole, in VASP, from a semilocal warm-up (160 atoms): 72 s on 16 vCPUs (AMD EPYC)."]}